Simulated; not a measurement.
{"material": "amorphous Ge₆₈Ti₃₂ oxide", "nominal_atomic_percent": {"Ge": 22.67, "O": 66.67, "Ti": 10.67}, "how_its_cells_were_made": "The learned potential PET-MAD-S 1.6 cooled 6 melts of about 102 atoms (starting temperature 3300 to 4000 K) at 73 to 89 K/ps, with its pressure corrected to DFT's, to 45% of their starting temperature, and then to 300 K in a few ps. VASP, in r²SCAN+rVV10 without spin, then relaxed each glass's atoms and volume at 0 K. Springs kept the hot anions from pairing. So fast a quench leaves more disorder than a real glass has, and the composition may really crystallise or unmix.", "cells": 6, "density": {"method": "The volume that VASP's r²SCAN+rVV10 gave after the learned potential's quench.", "known_error": "It was 4% from the measured density (root mean square) in 45 oxide glasses and dense films.", "g_per_cm3": 3.75}, "thermal_conductivity": {"method": "Calculated by the harmonic theory of Allen and Feldman, in r²SCAN+rVV10 without spin, by our plane-wave PAW DFT code. That relaxed each cell's atoms again at its volume, to 0.003 eV/Å, and found its force constants by perturbation theory, at 500 eV and Γ. They were interpolated to 4×4×4 wavevectors, with the long-ranged forces of the Born charges. A mode's diffusivity sums its couplings to the others by the heat flux, and we gave that sum's delta function a Gaussian's standard deviation of 1.1 meV, which is four spacings of the lower half of the modes. The modes have Bose–Einstein statistics, and the structure is frozen at every temperature. Anharmonicity, the long free paths of sound waves, any electrons' heat and a film's interfaces are left out.", "known_error": "It usually reads low, and it failed its check on films. For about 55 bulk oxide glasses at room temperature, it gave a median 0.8 of the measured value, and 0.65 to 1.1 for eight in ten. About a quarter of those were measured as diffusivities, which we multiplied by our own heat capacities. For 19 oxide and nitride films the median was 0.8 too, but that range was 0.5 to 1.6, and it predicted the changes between one laboratory's films no better than assuming none. In–Zn and In–Ga–Zn oxides read 0.45 to 0.75, and no oxide of Hf or Zr could be checked. Other temperatures are nearly unchecked, and the cold values can be much lower still, as Si₃N₄'s was at 100 K.", "numerical_tests": "In tests on three to fourteen oxide cells each, other k-points, a higher cutoff or HSE06 moved the value at 300 K by under 2%. Twice the atoms moved Al₂O₃'s by 2%, and SiO₂'s by −1 ± 8%. VASP's force constants, with our own sum, agreed within 3% in two cells.", "cautions": ["Some of these results are doubtful; see the notes after them."], "at_300_k_w_per_m_k": 0.723, "its_standard_error_over_the_cells": 0.02, "by_cell_at_300_k_w_per_m_k": {"1": 0.775, "2": 0.691, "3": 0.729, "4": 0.701, "5": 0.671, "6": 0.77}, "thermal_diffusivity_at_300_k_mm2_per_s": 0.353, "by_temperature_w_per_m_k": {"100 K": 0.416, "150 K": 0.542, "200 K": 0.623, "250 K": 0.68, "300 K": 0.723, "400 K": 0.779, "500 K": 0.813, "600 K": 0.834}, "notes_on_the_results": {"cautions": ["In cell 3, some interpolated modes away from Γ are imaginary, and are left out."]}}, "minimum_thermal_conductivity": {"method": "Cahill and Pohl's formula, for comparison, with the speeds of sound from Voigt's averages of VASP's r²SCAN+rVV10 elastic constants. For those a learned potential proposed how the ions follow a strain.", "known_error": "For about 75 oxides and nitrides, the value at 300 K was a median 1.0 times the measured one, and 0.7 to 1.6 for eight in ten. Such cells' Young's moduli average about a fifth under the measured ones, so the speeds are probably a tenth low.", "longitudinal_and_transverse_speeds_km_per_s": [4.39, 2.5], "at_300_k_w_per_m_k": 0.82, "at_high_temperature_w_per_m_k": 0.89}, "thermodynamics": {"method": "Our harmonic sums over the same r²SCAN+rVV10 modes of our DFT code, at constant volume.", "known_error": "They weren't checked against measurements. They leave out anharmonicity, expansion, the glass transition and the configurational entropy.", "heat_capacity_j_per_g_k": {"100 K": 0.232, "150 K": 0.341, "200 K": 0.426, "250 K": 0.494, "300 K": 0.547, "400 K": 0.62, "500 K": 0.665, "600 K": 0.693}, "vibrational_entropy_at_300_k_j_per_k_and_mole_of_atoms": 18.9, "zero_point_energy_mev_per_atom": 78.0}, "vibrations": {"method": "Our sums over the same harmonic r²SCAN+rVV10 modes and Allen–Feldman diffusivities of our DFT code, with the cells pooled. A participation ratio is 1 where all atoms share a mode's energy equally.", "known_error": "They weren't checked against measurements. In four cells of various glasses, VASP's wavenumbers agreed within about 5 cm⁻¹ (root mean square). So small a cell describes the lowest band poorly, and overstates a localised mode's participation ratio.", "columns": ["per cent of the modes", "their mean diffusivity in mm²/s", "per cent of the conductivity at 300 K", "their mean participation ratio at Γ", "per cent of the infrared intensity at Γ, by the Born charges of every cell"], "by_wavenumber_per_cm": {"0 to 100": [9.4, 0.653, 24.2, 0.42, 0.3], "100 to 200": [16.9, 0.471, 30.5, 0.46, 1.9], "200 to 300": [18.0, 0.366, 23.5, 0.45, 8.9], "300 to 400": [11.7, 0.227, 8.7, 0.38, 7.1], "400 to 500": [7.6, 0.155, 3.2, 0.24, 8.5], "500 to 600": [10.5, 0.156, 3.8, 0.24, 12.0], "600 to 700": [5.6, 0.13, 1.4, 0.14, 13.1], "700 to 800": [6.0, 0.175, 1.6, 0.15, 23.1], "800 to 900": [7.2, 0.226, 1.9, 0.2, 18.2], "900 to 1000": [6.2, 0.19, 1.1, 0.13, 6.0], "1000 to 1100": [0.9, 0.087, 0.1, 0.04, 0.9]}}, "dielectric_response": {"method": "Perturbation theory in r²SCAN+rVV10 by our DFT code, on a shifted 2×2×2 mesh, with the ions' part from the harmonic modes at Γ. One soft mode can dominate that part in a cell, so these are medians over every cell.", "known_error": "These weren't themselves checked against measurements. In 356 oxide cells both constants were a median 2% above those of a method in VASP, whose static constant erred by about 25% against measured oxides. That one was 1.6 to 1.8 times too high for five of nine films with much La or Zr, and only 0.4 to 0.6 of the four highest measured constants, those of Nb₂O₅, SrTa₂O₆, LaLuO₃ and a bismuth borate.", "electronic_dielectric_constant": 3.29, "static_dielectric_constant": 8.82, "mean_born_charges_e": {"Ge": 3.59, "O": -1.91, "Ti": 4.41}}, "run_times": ["r²SCAN+rVV10 relaxation, perturbation theory with a field and Allen–Feldman sums in our DFT code, 6 runs (99 to 102 atoms): 586 to 757 s each on 16 vCPUs (AMD EPYC)."]}